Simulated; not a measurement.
{"material": "amorphous Si₉₂H₈ at 2.391 g/cm³", "nominal_atomic_percent": {"H": 8.0, "Si": 92.0}, "how_its_cells_were_made": "Learned potentials (NEPs) cooled 6 melts of about 105 atoms (starting temperature 2000 to 2200 K) at 4.3 to 310 K/ps, at the stated density. Of several coolings of each, the amorphous one of lowest energy was annealed by the learned potential PET-MAD. The amorphous ones were 6 from NEP89. VASP, in r²SCAN+rVV10 without spin, then relaxed each glass's atoms at 0 K. Springs hindered gas molecules from forming while it was hot. The density is an input. So fast a quench leaves far more dangling bonds than a real film has, and the composition may really crystallise or unmix.", "cell": "Number 5 of 6. One cell's values scatter about the glass's.", "atoms_in_the_cell": {"H": 8, "Si": 97}, "structure": {"method": "A learned potential's quench, last relaxed in r²SCAN+rVV10 by our DFT code.", "cubic_cell_side_angstrom": 12.38, "positions_angstrom": {"H": [[6.01, 9.32, 4.9], [0.59, 0.08, 3.09], [11.38, 3.52, 5.47], [11.77, 0.51, 8.3], [0.08, 2.18, 6.84], [3.66, 10.38, 8.9], [3.46, 9.34, 0.52], [4.12, 9.99, 11.2]], "Si": [[6.36, 6.56, 2.79], [6.96, 0.34, 10.58], [11.24, 5.76, 10.34], [10.8, 1.7, 3.35], [2.31, 7.02, 12.33], [3.84, 2.47, 8.57], [4.34, 1.57, 12.26], [2.04, 1.72, 4.93], [4.48, 7.15, 11.38], [6.95, 9.79, 8.38], [7.69, 7.75, 1.35], [3.57, 7.35, 4.87], [11.74, 3.38, 2.03], [2.43, 3.92, 4.1], [7.36, 1.18, 2.65], [8.74, 8.82, 4.48], [10.41, 4.64, 5.72], [5.76, 1.18, 8.79], [10.86, 8.4, 0.64], [11.87, 6.42, 6.15], [3.36, 1.72, 1.96], [1.76, 8.7, 4.74], [9.69, 6.55, 1.63], [1.47, 3.53, 11.33], [11.3, 8.31, 7.45], [7.78, 2.3, 8.03], [1.02, 10.59, 1.47], [4.86, 4.53, 8.73], [4.21, 6.76, 9.09], [10.38, 10.46, 6.95], [0.49, 3.06, 7.96], [5.65, 11.61, 7.55], [5.51, 8.12, 7.65], [10.4, 2.12, 10.85], [7.76, 5.84, 10.65], [6.82, 6.45, 6.69], [3.73, 1.42, 6.46], [8.21, 10.13, 6.34], [6.5, 2.24, 11.69], [0.98, 9.73, 10.43], [0.98, 8.7, 8.37], [12.05, 10.83, 5.45], [9.89, 9.01, 10.93], [7.87, 9.74, 2.51], [10.16, 7.46, 9.19], [7.66, 9.59, 10.68], [3.4, 3.78, 0.12], [9.9, 3.31, 0.43], [11.04, 9.18, 3.98], [11.03, 3.7, 9.22], [3.14, 10.62, 10.28], [5.21, 5.04, 12.03], [2.47, 10.35, 3.22], [3.71, 11.26, 6.28], [6.87, 11.16, 12.24], [3.33, 0.11, 3.72], [5.65, 12.24, 3.53], [10.5, 0.13, 1.58], [9.25, 4.16, 7.76], [7.58, 1.72, 5.79], [0.74, 5.18, 2.92], [6.9, 11.9, 5.54], [1.93, 6.62, 8.81], [7.79, 6.68, 4.61], [1.21, 2.35, 1.04], [4.56, 3.33, 3.15], [6.14, 4.52, 1.79], [3.96, 9.2, 1.9], [2.8, 0.42, 10.93], [0.04, 7.25, 4.06], [7.68, 2.9, 1.15], [9.19, 5.0, 3.75], [1.85, 2.07, 9.59], [1.62, 10.11, 6.62], [8.74, 2.56, 4.0], [1.2, 0.18, 0.21], [1.09, 5.78, 10.83], [1.27, 5.19, 7.15], [0.09, 0.52, 4.44], [8.38, 11.79, 1.51], [8.94, 0.88, 9.48], [4.12, 7.02, 2.69], [11.32, 10.8, 10.54], [11.43, 0.3, 11.85], [8.38, 6.19, 8.44], [6.72, 7.72, 11.61], [11.17, 10.32, 1.98], [9.65, 5.43, 11.98], [5.35, 4.62, 6.5], [2.66, 5.51, 1.63], [4.75, 9.15, 5.7], [6.43, 4.03, 10.31], [3.18, 5.28, 5.83], [10.67, 11.94, 8.67], [5.45, 2.63, 5.28], [0.8, 8.7, 0.13], [5.79, 10.54, 1.9]]}}, "density": {"method": "It's an input.", "g_per_cm3": 2.39}, "pressure": {"method": "The static pressure at that density, in r²SCAN+rVV10 by our DFT code.", "known_error": "It was within 1.5 GPa of VASP's in 19 films. It depends on the quench, and isn't a prediction of a deposited film's stress.", "gpa": 4.0}, "thermal_conductivity": {"method": "Calculated by the harmonic theory of Allen and Feldman, in r²SCAN+rVV10 without spin, by our plane-wave PAW DFT code. That relaxed the cell's atoms again at its volume, to 0.003 eV/Å, and found its force constants by perturbation theory, at 500 eV and the k-point (¼, ¼, ¼). They were interpolated to 4×4×4 wavevectors, with the long-ranged forces of the Born charges. A mode's diffusivity sums its couplings to the others by the heat flux, and we gave that sum's delta function a Gaussian's standard deviation of 1.1 meV, which is four spacings of the lower half of the modes. The modes have Bose–Einstein statistics, and the structure is frozen at every temperature. Anharmonicity, the long free paths of sound waves, any electrons' heat and a film's interfaces are left out.", "known_error": "It failed its check, and can read far too low. For 17 films of silicon nitride, silicon and carbon at room temperature, it gave a median 0.7 of the measured value, and 0.4 to 1.0 for eight in ten. It told them apart no better than one constant does. Hydrogenated silicon came out at a third of the measured value, and a bulk diamond-like carbon at under a tenth. Three carbon films read 0.8 to 1.5 at room temperature, and 0.4 to 0.9 at 100 K.", "cautions": ["Some of these results are doubtful; see the notes after them."], "at_300_k_w_per_m_k": 0.715, "along_x_y_and_z_at_300_k_w_per_m_k": [0.709, 0.741, 0.696], "by_temperature_w_per_m_k": {"100 K": 0.429, "150 K": 0.562, "200 K": 0.639, "250 K": 0.686, "300 K": 0.715, "400 K": 0.748, "500 K": 0.764, "600 K": 0.774}, "notes_on_the_results": {"cautions": ["In this cell, halving or doubling the Gaussian changes the value at 300 K by 10%.", "In this cell, halving or doubling the Gaussian changes the value at 100 K by 16%."]}}, "dielectric_response": {"method": "Perturbation theory in r²SCAN+rVV10 by our DFT code, on a shifted 2×2×2 mesh, with the ions' part from the harmonic modes at Γ. One soft mode can dominate that part in a cell.", "known_error": "These weren't checked against measurements, and defect levels in a quenched cell's gap can inflate them. In 16 cells the electronic constant was a median 7% above that of a method in VASP, and the static one 11%.", "electronic_dielectric_constant": 18.2, "static_dielectric_constant": 19.1, "mean_born_charges_e": {"H": -0.73, "Si": 0.06}}, "run_times": ["r²SCAN+rVV10 relaxation, perturbation theory with a field and Allen–Feldman sums in our DFT code (105 atoms): 1,798 s on 16 vCPUs (Intel Xeon)."]}